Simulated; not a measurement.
{"formula": "CoNi14Pt", "space_group": "Amm2", "property": "Bader charges", "method": {"name": "r²SCAN, with Bader's analysis of the density", "program": "our DFT code", "known_error": "In our tests on over 100 crystals, our DFT code's and VASP's mean charges of an element differed by 0.01 e in the median, and by about 0.3 e at most, in perchlorates, where our DFT code's match a calculation with all the electrons."}, "notes": ["Sites are numbered by element in the order of the structure's list, and are given only where an element's atoms differ by 0.05 e or more.", "A Bader charge is not an oxidation state: in a salt it's usually smaller, and in an alloy it also counts how the atoms share the space.", "Our own script averages the atoms' charges, and gives any maximum of the density on a bond between two like atoms of a non-metal or metalloid to those atoms.", "Electrons between the atoms, as in an electride, count as an atom's unless the density has a maximum there.", "The values leave out spin–orbit coupling.", "The remaining notes are on the crystal's structure and ground state.", "r²SCAN puts the magnetic metals Cr, Fe and Co too low in energy beside many of their compounds, so one that has been made can seem unstable, most of all where that element is among its competing phases.", "r²SCAN can give a metal moments that are too large, or that the real one lacks, and can choose the wrong order."], "structure": {"cell": {"a": 8.139, "b": 4.977, "c": 8.636}, "sites": [["Co", "2a", 0, 0, 0], ["Ni", "2b", 0.5, 0, 0.1667], ["Ni", "2b", 0.5, 0, 0.6676], ["Ni", "4c", 0.2503, 0, 0.8333], ["Ni", "4c", 0.256, 0, 0.3308], ["Ni", "4d", 0, 0.2496, 0.2485], ["Ni", "4e", 0.5, 0.2491, 0.9165], ["Ni", "8f", 0.2547, 0.2454, 0.0838], ["Pt", "2a", 0, 0, 0.4986]], "relaxed_in": "r²SCAN", "starting_structure": "a calculated one from the Alexandria database"}, "values": {"mean_charges_e": {"Co": 0.31, "Ni": 0.03, "Pt": -0.74}, "charges_of_unlike_sites_e": {"Ni1": -0.05, "Ni2": -0.01, "Ni3": 0.02, "Ni4": 0.08, "Ni5": 0.06, "Ni6": -0.01, "Ni7": 0.04}, "mean_basin_volumes_Å3": {"Co": 10.1, "Ni": 10.6, "Pt": 16.0}}, "ground_state": {"method": "r²SCAN", "program": "our DFT code", "energy_above_hull_meV_per_atom": 29, "magnetic_order": "ferromagnetic"}, "run_times": {"this_property": ["Our DFT code, r²SCAN single point with Bader charges (16 atoms, 1,296 k-points, spin-polarised): 6.7 min on 16 vCPUs (AMD EPYC)."]}}